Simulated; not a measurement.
{"formula": "KNa2MgH5", "space_group": "Immm", "property": "electric field gradients and quadrupole couplings", "method": {"name": "r²SCAN", "program": "dft", "known_error": "In our tests on 74 crystals, 83 quadrupole couplings of various elements lay typically 10% from the measured ones, and within 25% four times in five, though small ones can be far off."}, "notes": ["The gradients are for atoms at rest. Vzz is the tensor's principal value of largest size. A coupling is the size of eQVzz/h, for the isotope's tabulated quadrupole moment Q (Stone, IAEA, INDC(NDS)-0833, 2021). A site's number counts its element's sites in the structure's order.", "Our tests had no ²H.", "The remaining notes are on the crystal's structure and ground state.", "The gap in r²SCAN is typically 20 to 30% too narrow, by our tests."], "values": {"sites": {"K": {"Vzz_1e21_V_per_m2": 1.55, "asymmetry": 0.2, "isotope": "39K", "quadrupole_coupling_size_MHz": 2.26, "highest_NQR_line_MHz": 1.14}, "Na": {"Vzz_1e21_V_per_m2": 0.54, "asymmetry": 0.5, "Vzz_axis": "along a", "isotope": "23Na", "quadrupole_coupling_size_MHz": 1.36, "highest_NQR_line_MHz": 0.709}, "Mg": {"Vzz_1e21_V_per_m2": 0.19, "asymmetry": 0.54, "isotope": "25Mg", "quadrupole_coupling_size_MHz": 0.914, "highest_NQR_line_MHz": 0.261}, "H1": {"Vzz_1e21_V_per_m2": 0.67, "asymmetry": 0.19, "isotope": "2H", "quadrupole_coupling_size_MHz": 0.047, "highest_NQR_line_MHz": 0.037}, "H2": {"Vzz_1e21_V_per_m2": 0.3, "asymmetry": 0.05, "isotope": "2H", "quadrupole_coupling_size_MHz": 0.021, "highest_NQR_line_MHz": 0.016}}}, "structure": {"cell": {"a": 3.821, "b": 5.875, "c": 11.141}, "sites": [["K", "2a", 0, 0, 0], ["Na", "4j", 0.5, 0, 0.2839], ["Mg", "2c", 0.5, 0.5, 0], ["H", "2d", 0.5, 0, 0.5], ["H", "8l", 0, 0.2318, 0.3689]], "relaxed_in": "r²SCAN", "starting_structure": "a calculated one from the Alexandria database"}, "ground_state": {"method": "r²SCAN", "program": "dft", "energy_above_hull_meV_per_atom": 24, "magnetic_order": "none"}, "run_times": {"this_property": ["r²SCAN single point with electric field gradients (9 atoms, 320 k-points): 7 s on 4 vCPUs (Intel Xeon)."]}}